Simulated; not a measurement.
{"formula": "CaBiFe2O6", "space_group": "R3", "property": "magnetic ground state among collinear orders", "method": {"name": "r²SCAN+U (U = 2.5 eV on Fe)", "program": "dft", "known_error": "On oxides and halides with a U in our tests, it told rightly whether a magnet has a net moment or is an antiferromagnet in 158 of 184, missed measured ordered moments by 0.3 μB on average, and gave an order to 10 of 11 that really have none. Its competing phases and elements may have used one too. Put on one zero, their energies agreed within 0.13 meV per atom in nine of ten, but about one magnetic run in fifty ended in another state."}, "notes": ["The moments are spins alone, and a site's is that within a sphere whose radius is about 0.4 of its atom's shortest bond.", "A label such as Fe1 counts that element's sites, in the structure's order.", "The values with spin–orbit coupling rest on a further run, with no atom moved and the spins started along c. All the others leave it out.", "The polarisation is averaged over about 0.1 eV.", "Moments that are too large can reverse the polarisation's sign, as they do in iron."], "caution": "Some of these results are doubtful; see the notes after them.", "structure": {"cell": {"a": 5.467, "c": 13.859}, "sites": [["Ca", "3a", 0, 0, 0], ["Bi", "3a", 0, 0, 0.4891], ["Fe", "3a", 0, 0, 0.2705], ["Fe", "3a", 0, 0, 0.7699], ["O", "9b", 0.008, 0.404, 0.5333], ["O", "9b", 0.0202, 0.5964, 0.0373]], "relaxed_in": "r²SCAN+U (U = 2.5 eV on Fe)", "starting_structure": "a calculated one from the Alexandria database"}, "values": {"magnetic_order": "ferrimagnetic", "kind_of_order_is_decided_in_this_method": true, "net_moment_μB_per_formula_unit": 0.96, "magnetisation_T": 0.093, "site_moments_μB": {"Bi": 0.09, "Fe1": -3.87, "Fe2": 3.9, "O1": 0.15, "O2": 0.09}, "with_spin_orbit": {"sizes_of_spin_moments_μB": {"Fe": 3.89, "O": 0.12}, "net_spin_moment_μB_per_formula_unit": 0.98}, "without_it_on_the_same_k_points": {"sizes_of_spin_moments_μB": {"Fe": 3.89, "O": 0.12}, "net_spin_moment_μB_per_formula_unit": 0.98}, "list_of_orders": [{"order": "the ground state's order (spins opposed in all of the Fe1–Fe2 pairs at 3.92 Å and none of the Fe1–Fe1 pairs at 5.48 Å)", "energy_meV_per_magnetic_atom": -153}, {"order": "spins opposed in half of the Fe1–Fe2 pairs at 3.92 Å and none of the Fe1–Fe1 pairs at 5.48 Å", "energy_meV_per_magnetic_atom": -104}, {"order": "spins opposed in 2/3 of the Fe1–Fe2 pairs at 3.92 Å and 2/3 of the Fe1–Fe1 pairs at 5.48 Å", "energy_meV_per_magnetic_atom": -98}, {"order": "parallel spins", "energy_meV_per_magnetic_atom": 0}]}, "ground_state": {"method": "r²SCAN+U", "program": "dft", "energy_above_hull_meV_per_atom": 38}, "notes_on_the_results": {"notes": ["By their coarse meshes of k-points, the list's energies can be several meV off.", "Spins are opposed in all of the Fe1–Fe2 pairs at 3.91 Å and in none of the Fe1–Fe1 pairs at 5.47 Å. The pairs that O bridges at over 140° are Fe–O–Fe at 3.91 Å (147 to 149°), all opposed.", "This is the lowest state found from nine collinear starts. The list's distances and energies, per Fe, are from rougher runs with fewer k-points, on the structure relaxed from parallel spins. With the two compared states relaxed and with the full k-points, this state lies 161 meV per Fe below parallel spins. The list leaves out further states, from −69 up.", "The Fe ions lie on a symmetry axis and, by a rough count from the net moment, may have their d level partly filled, and no run started from a Jahn–Teller distortion that alternates from ion to ion. So r²SCAN+U could have missed a gap that needs such a distortion, or an order of the orbitals or charges.", "The electrons with a U may settle in several states, and this is the lowest that a search found in this cell.", "The majority spin has a gap of 2.26 eV, with the Fermi level within 0.05 eV of its lower edge.", "The crystal comes out as a metal with its U, which suits insulators: a U favours moments, and an order of charges or orbitals that would open a gap can be missed."]}}